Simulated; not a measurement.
{"property": "XPS core-level shifts at a defect", "host": "litharge-type SnO", "formula": "SnO", "space_group": "P4/nmm", "defect": "Y on a site of Sn next to an interstitial H", "symbol": "Y_Sn–H_i(0)", "charge": 0, "series": ["Core-level shifts of Y in litharge-type SnO", "Core-level shifts of the host's atoms around a guest on a site of Sn next to an interstitial H in litharge-type SnO"], "method": "Every value is calculated by DFT, and not measured, in the plane-wave PAW program VASP 6.6.1. The cell has 120 sites, on a lattice from r²SCAN in our DFT code, with one mean-value k-point, a cutoff of 410 eV and the PAW files H, O, Sn_d and Y_sv. The start is the lowest state of this charge in an earlier search of many sites, shapes and spins, in r²SCAN and HSE06. Its relaxation is in the meta-GGA r²SCAN, as a closed shell. That state's bonds, charges and core levels are used to choose at most three atoms, within 5.5 Å of the defect. On that structure, r²SCAN, the screened hybrid HSE06 and the GGA PBEsol give each one's binding energy as the difference of two total energies (ΔSCF), without and with a whole core hole. Its electron leaves the cell, the valence electrons relax, and the atoms and the other core electrons are held. The hole has no spin, and there is no spin–orbit coupling. Such an energy holds a constant of the PAW file, so only its shift is given, from a reference in the same supercell. Our own code aligns each cell with the perfect one by its far atoms' core levels, and takes out the potential of a charged defect's images, as Kumagai and Oba's point charges (Phys. Rev. B 89, 195205) in the crystal's calculated static permittivity. Bader charges are from critic2, with the smooth valence density summed in the whole density's basins, so they can differ from all-electron ones. The warm-ups start from neutral atoms' density, which in a charged cell draws a harmless warning from VASP's mixer (BRMIX).", "definitions": "A positive shift is to a higher binding energy. It's that between two peaks of one sample, with one Fermi level, in the limit of few defects. A defect that moves the Fermi level also moves all the peaks together, which isn't counted. A charged defect's own potential is counted, with no screening by free carriers or by a nearby defect of the other sign. The initial-state part is from the Kohn–Sham core level in the ground state, and the screening part is the rest, which is negative where the electrons screen the hole better than at the reference. The final state is the one that an SCF with a closed shell reached, and there are no satellites, widths or intensities. Few atoms lie beside a dilute defect, so a shift doesn't show that its peak could be seen. A small v is a vacancy.", "lab_check": "This method missed its lab check, whose mark was a mean miss of 25%. On 36 shifts of a host's atom with one or two known bonds changed, r²SCAN's mean miss was 0.63 eV, or 56% of the measured shifts' mean size (59% in HSE06 and 52% in PBEsol). Of the 34 that were measured at 0.3 eV or more, it gave 33 the right sign and 1 almost no shift, but it gave the smaller shift of Si–H in silicon the wrong sign. All are lines of O, C, Si, Ge or As, so no metal's line was checked, and none was measured at a lone defect in a bulk crystal. They are of the same bond at a surface, at an interface or in a film, where its strain, screening and charge differ. Our shift was too large in 13 of the 14 where our defect was charged (mostly O–H), and too small in 15 of the 22 where it was neutral. On 6 shifts between two forms of a guest, mostly in heavily doped or implanted samples, r²SCAN's mean miss was 2.55 eV (89%), with every sign right. Most of that miss is from two shifts in SiO₂ between forms of opposite charge, which it made about 2.5 times too large.", "known_error": "In our tests in r²SCAN, a cell about twice as large moved 35 shifts at 16 charged defects by a mean 0.02 eV (1.5% of their mean size) and at most 0.08, and 12 shifts at 6 neutral ones by a mean 0.04 eV (6%) and at most 0.15, at a deep defect in silicon. A cutoff of 600 eV with harder PAW files for the light elements moved 20 shifts by a mean 0.01 eV (0.7%). Like atoms' core levels in the perfect cells differ by up to 0.04 eV, and mostly by under 0.01, so a shift of under 0.1 eV means little. Searching 61 defects again, with three times the random moves, found a lower state at 7 of their 183 stable charges (4%).", "notes": ["H has no core level."], "lines": [{"line": "Y 3d", "atom": "Y1", "which": "the defect's own Y", "neighbours_in_r²SCAN": "1 H at 2.06 Å and 4 O at 2.22 to 2.23 Å", "Bader_charge_in_r²SCAN_e": 2.1, "against": "the line of Y_Sn(+1) in the same crystal", "note": "With the hole in the reference the lowest empty level lies only 0.12 eV in r²SCAN and 0.10 eV in PBEsol above the highest filled one, at this k-point. So some charge may have fallen towards that hole, or another final state may lie close by, and this shift is less sure.", "shift_eV": {"r²SCAN": -0.82, "HSE06": -0.87, "PBEsol": -0.76}, "agreement_between_methods": "The three methods agree on the sign. They span 0.11 eV, or 13% of their mean size.", "parts_in_r²SCAN_eV": {"initial_state": -0.93, "screening": 0.11}, "alignment_and_images_included_in_r²SCAN_eV": -0.16, "reference_sites_in_r²SCAN": [{"neighbours": "4 O at 2.20 to 2.21 Å", "Bader_charge_e": 2.12}]}, {"line": "O 1s", "atom": "O4", "which": "the O whose bonds the defect changes most, or one of several such, which is on or near a site of its own, 2.2 Å from the nearest part of the defect", "neighbours_in_r²SCAN": "3 Sn at 2.20 to 2.25 Å and 1 Y at 2.22 Å", "Bader_charge_in_r²SCAN_e": -1.35, "against": "the line of O in the perfect crystal", "shift_eV": {"r²SCAN": 0.04, "HSE06": 0.05, "PBEsol": 0.04}, "agreement_between_methods": "The three methods agree that it's within 0.1 eV of zero. They span 0.01 eV.", "parts_in_r²SCAN_eV": {"initial_state": -0.11, "screening": 0.15}, "alignment_and_images_included_in_r²SCAN_eV": -0.04, "reference_sites_in_r²SCAN": [{"neighbours": "4 Sn at 2.23 Å", "Bader_charge_e": -1.32}]}], "structure_in_r²SCAN": {"shape": "One Y lies on a 4-fold site of Sn, with 1 H at 2.06 Å and 4 O at 2.22 to 2.23 Å. One H lies between the sites, with 1 Y at 2.06 Å, 4 O at 2.69 to 2.71 Å and 5 Sn at 2.69 to 3.05 Å. Those two atoms are 2.06 Å apart.", "largest_force_eV_per_Å": 0.03, "triplet_above_the_closed_shell_at_this_structure_and_k_point_eV": 0.83, "nearest_and_most_shifted_atoms": {"columns": "atom, x, y and z (Å from the defect's middle), Bader charge (e), and initial-state shift (eV; O 1s, Sn 3d and Y 3d) from its own site in the perfect crystal, or for one of the defect's own atoms from its reference", "rows": ["Y1 0.000 0.002 1.029 +2.10 -0.93", "H2 0.000 -0.002 -1.029 -0.65 –", "O3 -0.001 -1.957 2.081 -1.35 -0.11", "O4 0.001 1.963 2.080 -1.35 -0.11", "O5 -1.963 0.006 2.078 -1.35 -0.10", "O6 1.963 0.000 2.079 -1.35 -0.10", "O7 1.907 0.013 -2.931 -1.31 +0.03", "Sn8 1.845 -1.840 -1.719 +1.31 +0.05", "O9 0.000 -1.906 -2.937 -1.31 +0.03", "O10 -1.914 0.006 -2.932 -1.31 +0.03", "Sn11 -1.849 -1.846 -1.722 +1.31 +0.05", "O12 -0.006 1.925 -2.933 -1.31 +0.03", "Sn13 1.849 1.863 -1.723 +1.31 +0.05", "Sn14 -1.856 1.858 -1.722 +1.31 +0.05", "Sn15 -0.003 0.010 -4.074 +1.32 +0.02", "Sn16 1.930 1.927 3.233 +1.32 +0.04"]}, "references": {"Y_Sn(+1)": "One Y lies on a 4-fold site of Sn, with 4 O at 2.20 to 2.21 Å."}, "primitive_cell_Å": ["3.8079 0.0000 0.0000", "0.0000 3.8079 0.0000", "0.0000 0.0000 4.9387"], "supercell_matrix": [[-1, -2, 2], [2, 1, 2], [-2, 3, 0]], "nearest_image_Å": 13}, "run_times": ["r²SCAN relaxation in VASP, with core levels and a triplet's single point, 2 runs (120 to 121 atoms): 680 to 1,051 s each on 16 vCPUs (AMD EPYC, Intel Xeon).", "r²SCAN relaxation of the perfect cell in VASP, with core levels (120 atoms): 358 s on 16 vCPUs (Intel Xeon).", "r²SCAN single point in VASP, and its Bader charges in critic2, 3 runs (120 to 121 atoms): 297 to 347 s each on 16 vCPUs (AMD EPYC).", "r²SCAN single points without a core hole and with each, in VASP, from a semilocal warm-up, 3 runs (120 to 121 atoms): 1,772 to 2,015 s each on 16 vCPUs (AMD EPYC).", "HSE06 single point without a core hole, in VASP, from a semilocal warm-up, 3 runs (120 to 121 atoms): 1,122 to 1,983 s each on 16 vCPUs (AMD EPYC, Intel Xeon).", "HSE06 single point with a core hole, in VASP, from a semilocal warm-up, 4 runs (120 to 121 atoms): 1,562 to 2,507 s each on 16 vCPUs (AMD EPYC, Intel Xeon).", "PBEsol single points without a core hole and with each, in VASP, from a semilocal warm-up, 3 runs (120 to 121 atoms): 269 to 825 s each on 16 vCPUs (AMD EPYC, Intel Xeon).", "PBEsol single point without a core hole, in VASP, from a semilocal warm-up (120 atoms): 191 s on 16 vCPUs (AMD EPYC)."]}